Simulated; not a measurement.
{"formula": "Dy2O3", "space_group": "Ia-3", "property": "point defect", "of": {"defect": "Al on Dy's site", "site": ["Dy", "8a", 0, 0, 0]}, "method": {"name": "DD-RSH-CAM supercell at one k-point, with the atoms relaxed from where r²SCAN left them after a search in PBEsol, and corrected for its size, with r²SCAN's changes of energy in a larger supercell of 160 atoms", "program": "VASP 6.6.1, with our DFT code for the band gap and the permittivities, and pydefect 0.10.1 for the correction", "known_error": "This sort of defect wasn't checked systematically, but donors' levels deeper than 0.1 eV were 0.4 eV from measured ones on average, and anion vacancies' 0.2 eV; those tests had no larger supercell and no relaxation in the hybrid. This method failed a later check on impurities of many sorts, though it would have passed without the cases in Ge. It missed 6 of 24 measured levels, and we allowed at most a fifth. With each missed one put at a band edge, it was off by 19% of the gap on average, and a guess of mid-gap by 28%. That leaves out 82 more, which it hadn't settled or hadn't been run for. Of the 17 in hosts other than Ge it missed 3, and was off by 14%, against that guess's 25%."}, "notes": ["The remaining notes are on the crystal's structure and ground state.", "Dy is calculated as trivalent, with its 4f electrons held in the core, so their moment and levels are left out. Its PAW file is pslibrary's, regenerated with an added f projector that was set by agreement with VASP.", "The gap in r²SCAN is usually too narrow, but the 4f levels that are left out, above all Pr's and Tb's, can really lie inside a wide gap, and make the real one narrower still."], "caution": "Some of these results are doubtful; see the notes after them.", "structure": {"cell": {"a": 10.598}, "sites": [["Dy", "8a", 0, 0, 0], ["Dy", "24d", 0.2825, 0, 0.25], ["O", "48e", 0.0986, 0.141, 0.6295]], "relaxed_in": "r²SCAN", "starting_structure": "a calculated one from the Materials Project"}, "values": {"host_band_gap_eV": 6.91, "stable_charges": [4, 3, 2, 0, -2], "further_charges_may_be_stable": true, "transition_levels": [{"charges": "+4/+3", "above_valence_band_eV": 1.32, "below_conduction_band_eV": 5.59}, {"charges": "+3/+2", "above_valence_band_eV": 1.97, "below_conduction_band_eV": 4.94}, {"charges": "+2/0", "above_valence_band_eV": 2.02, "below_conduction_band_eV": 4.89}, {"charges": "0/-2", "above_valence_band_eV": 6.19, "below_conduction_band_eV": 0.72}]}, "ground_state": {"method": "r²SCAN", "program": "our DFT code", "energy_above_hull_meV_per_atom": 0, "magnetic_order_without_4f_moments": "none"}, "notes_on_the_results": {"notes": ["Charges from +4 to −2 were calculated, in a supercell of 80 atoms whose images lie 10.6 Å apart. There, at one mean-value k-point, away from Γ, VASP relaxed 72 defect structures with PBEsol, and then, with r²SCAN, the best at each charge that the defect held. A relaxation stops, often at its first step in the second functional, once it is predicted to gain under 4 meV more in the first or 8 meV in the second, and that gain is counted. One that runs out of steps may have up to 50 meV left. The size correction (after Kumagai and Oba) uses a static permittivity of 12.8. Each of two sites of Dy had its own search through the charges. The numbers here are for the site Dy1, on which the defect costs least in r²SCAN, to within 0.1 eV, in mid-gap.", "VASP then relaxed the perfect cell and eight of the defect's structures in DD-RSH-CAM, on the same lattice. The perfect cell's atoms moved by up to 0.02 Å, which gained 0.08 eV, and the defect's structures were given the same moves beforehand. The valence-band top is the perfect cell's highest level, moved by r²SCAN's step from its k-point to the true top. The gap of 6.91 eV is DD-RSH-CAM's by our DFT code on r²SCAN's structure, plus the 0.02 eV by which relaxing widened it at the cell's k-point. The 4f electrons of Dy are held in the core, so any band edge, level or trapping that they would bring is left out. DD-RSH-CAM's share of exact exchange falls from 100% at short range to 26% at long range, which is the inverse of the crystal's electronic permittivity, and is half way between at 0.4 Å.", "With r²SCAN, VASP also relaxed the states that are stable or nearly so in a larger supercell, of 160 atoms whose images lie 15.0 Å apart, and corrected them likewise. That changed their energies by +0.06 eV at +3, −0.01 eV at +2, −0.04 eV at +1, 0.00 eV at 0, +0.04 eV at −1 and +0.04 eV at −2. DD-RSH-CAM wasn't run in that cell, and its energies at those charges are given the same changes.", "As the Fermi level rises through the gap, the defect's charge goes from +4 to +3, then +2, then 0, then −2. (+4/+3) lies 1.32 eV above the valence-band top and 5.59 eV below the conduction-band bottom. (+3/+2) lies 1.97 eV above the valence-band top and 4.94 eV below the conduction-band bottom. (+2/0) lies 2.02 eV above the valence-band top and 4.89 eV below the conduction-band bottom. It takes more than one electron at once, but there the charge +1 lies 0.10 eV higher, so near that a negative U isn't shown. (0/−2) lies 6.19 eV above the valence-band top and 0.72 eV below the conduction-band bottom. It takes more than one electron at once, but there the charge −1 lies 0.08 eV higher, so near that a negative U isn't shown.", "Counting from the valence-band top, the study from r²SCAN's energies, in HSE06's gap of 5.5 eV, has (+3/+1) unsettled at 0.32 eV; (+1/0) at 1.06 eV. That puts (+1/0) 4.43 eV below HSE06's conduction-band bottom. That study's energy at a charge of +1 isn't plain r²SCAN's, whose self-interaction tends to spread a carrier. The trapped hole's energy is taken from its orbital, as calculated in the same structure without that carrier.", "At a charge of 0, it has 6 O at 2.05 Å, where Dy had 6 O at 2.28 Å. At a charge of −2, it has 3 O at 1.83 Å, where Dy had 6 O at 2.28 Å (of which 3 O are now 3.43 Å away), and lies 1.3 Å off the site. At a charge of +2, it has 6 O at 1.83 to 2.16 Å, where Dy had 6 O at 2.28 Å, and lies 0.4 Å off the site, and 2 O atoms have moved 0.7 to 0.9 Å towards the defect's site, and two O have formed a bond of 1.48 Å. At a charge of +3, with one unpaired electron and 80% of the atoms' spin on one O, it has 4 O at 1.78 Å, where Dy had 6 O at 2.28 Å (of which 2 O are now 2.62 to 3.16 Å away), and lies 0.7 Å off the site, and one O atom has moved 2.0 Å off its site, and two O have formed a bond of 1.45 Å. At a charge of +4, it has 4 O at 1.74 to 1.90 Å, where Dy had 6 O at 2.28 Å (of which 2 O are now 2.62 to 2.71 Å away), and lies 0.8 Å off the site, and one O atom has moved 2.1 Å off its site, and two O have formed a bond of 1.41 Å.", "The defect's own relaxation in DD-RSH-CAM gained 2.51 eV at +4, 0.25 eV at +3, 0.15 eV at +2, 1.08 eV at +1, 0.02 eV at 0, 0.43 eV at −1 and 0.08 eV at −2. With self-interaction taken out, the study in r²SCAN traps a hole 1.06 eV from the valence-band top, at a charge of +1. Methods can differ by half an eV or more on such a carrier, even on one structure.", "The following capture's numbers are only for information, and aren't settled, since one of its two states isn't counted as stable. At a charge of +2 the defect can capture an electron from the conduction-band bottom, which frees 4.79 eV. The atoms then move, by 8.1 amu^½ Å in mass-weighted distance, and give 4.01 eV to phonons, so the emission peaks at 0.77 eV. Of that relaxation, 0.30 eV is the correction for the cell's size, mostly for the ions' polarisation beyond it. The motion and its forces are only those within the cell. By the forces that set off that motion, the phonons' mean energy is 36 meV, and so the Huang–Rhys factor is 110. That makes the band 0.90 eV wide at half its height in the cold, and 1.16 eV at 300 K. The two states' parabolas cross 0.04 eV up, which is the classical barrier to capture without light. Any error in DD-RSH-CAM's gap passes into these energies. This capture is at the level (+2/+1), 2.12 eV above the valence-band top and 4.79 eV below the conduction-band bottom. That isn't among the levels above, since the state at a charge of +1 misses being stable by 0.10 eV where it comes nearest. In that state, with one unpaired electron and 78% of the atoms' spin on one O, it has 6 O at 1.91 to 2.08 Å, where Dy had 6 O at 2.28 Å.", "The levels on the other site are only for information, and are from r²SCAN's energies in the first supercell, counted from HSE06's valence-band top. On Dy2 it costs as much in mid-gap, and has (+3/+2) at 0.21 eV; (+2/+1) unsettled at 0.63 eV; (+1/0) at 1.19 eV; (0/−1) at 5.23 eV; (−1/−2) at 5.46 eV.", "An electron that might trap itself beside it wasn't sought. This Al has its usual valence at a charge of 0, so at −2 the last electrons may be trapped on the host's atoms beside it. This Al has no valence electron left to give once the defect's charge is 0, so at +2 and +4 the further holes are on the host's atoms. Only the nearest neighbours are listed, so longer bonds may be left out. An element's sites are numbered in the order in which the structure lists them.", "In the study in r²SCAN, but for the move of the valence-band top to HSE06's, the last hole at a charge of +3 and +2 is bound hardly more deeply, if at all, than one that traps itself in the perfect crystal, which gains 0.48 eV with its self-interaction avoided. So it may belong or pass to the host, and those charges may not be stable. In our tests on nine oxides of Zn, Cd or main-group metals, DD-RSH-CAM's gap was always wider than the measured one, by 0.7 eV on average. So this gap may be too wide, and levels may lie nearer one edge or both than is given.", "The functionals r²SCAN, HSE06 and DD-RSH-CAM agree that this defect can turn positive (a donor level), but not on whether it can also turn negative (an acceptor level): in r²SCAN it is stable at a charge of +3, +1 and 0; in HSE06 and DD-RSH-CAM at +4, +3, +2, 0 and −2. A level counts here however deep it is, and needn't dope the crystal. Further charges may be stable in each. Of the levels that can be compared, (+3/+2) differs most: HSE06 and DD-RSH-CAM put it 8% and 29% of the way up their gaps, and differ by 21% of the gap. Levels that aren't settled in r²SCAN are left out of this comparison, and the functionals may differ more on those. These results aren't independent: each hybrid starts from r²SCAN's structures and spins and tries no other charge, and r²SCAN takes HSE06's band edges.", "The remaining notes are on the crystal's structure and ground state.", "Only estimates put some other structures of this formula higher, so one may still be lower. They rest partly on a stored DFT result in VASP's r²SCAN+rVV10, shifted by a fit to the scale of our DFT code's r²SCAN, and partly on a structure that a learned potential relaxed, and DFT didn't."]}, "run_times": {"this_property": ["Our DFT code, r²SCAN DFPT permittivity and Born charges with their ground state (40 atoms, 3×3×3 k-mesh): 87 s on 16 vCPUs (AMD EPYC).", "Our DFT code, RPA@r²SCAN dielectric matrix at one q-point with its ground state (40 atoms, 1 k-point, 2,483 empty bands, 100 eV screening cutoff): 50 s on 16 vCPUs (AMD EPYC).", "Our DFT code, DD-RSH-CAM single point (40 atoms, 2×2×2 k-mesh): 90 s on 16 vCPUs (AMD EPYC).", "Our DFT code, DD-RSH-CAM's screened stand-in single point with band energies (40 atoms, 2×2×2 k-mesh, bands at 2 k-points): 3.1 min on 16 vCPUs (AMD EPYC).", "Our DFT code, r²SCAN single point (40 atoms, 3×3×3 k-mesh): 10 s on 4 vCPUs (AMD EPYC).", "Our DFT code, HSE06 single point with band energies (40 atoms, 2×2×2 k-mesh, bands at 2 k-points): 2.6 min on 16 vCPUs (AMD EPYC).", "Our DFT code, r²SCAN single point with band energies (40 atoms, 32 k-points, bands at 4 k-points): 18 s on 4 vCPUs (AMD EPYC).", "Our DFT code, r²SCAN DFPT Γ-point phonons, permittivity and Born charges with their ground state (40 atoms, 3×3×3 k-mesh): 9.3 min on 16 vCPUs (AMD EPYC).", "pydefect, finite-size charge corrections, 99 runs: 2 to 5 s each on 4 vCPUs, summing to 4.2 min.", "Its runs, timed or not, include those on the perfect crystal, and the semilocal search for the defect's structures."]}}